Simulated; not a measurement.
{"title": "HF breaking the last Si–C back bond of (*CH₂)SiF(CH₃)₂, with NH₃ as the proton's relay, on α-cristobalite SiO₂(101) with 4.9 single silanols per nm²", "sort": "cleavage of the last back bond", "process": "chemical etching, by neutral molecules or atoms in a vacuum, with no ions, light or solvent", "equation": "(*CH₂)SiF(CH₃)₂ + HF(g) + NH₃(g) → *CH₃ + NH₃(g) + SiF₂(CH₃)₂(g)", "notation": "A star marks an atom that is bound to the rest of the solid, a dot a dangling bond, and (g) one molecule or atom in the gas.", "surface": "α-cristobalite SiO₂(101) with 4.9 single silanols per nm². In place of one OH, a further Si atom with CH₃, CH₃ and F was bound to the surface through CH₂.", "molecules": ["HF, hydrogen fluoride", "NH₃, ammonia"], "series": [{"series": "A molecule breaks one of a surface atom's bonds (the etchant: HF; the surface: α-cristobalite SiO₂(101) with 4.9 single silanols per nm²; the site: 1; the bond: to *CH₂ (a back bond); the atom's end groups: F(CH₃)₂; the atom's bonds to the solid: 1; the added atom: Si through CH₂)", "what_changes": "the proton's relay", "here": "NH₃"}, {"series": "A molecule breaks one of a surface atom's bonds (the etchant: HF; the proton's relay: NH₃; the surface: α-cristobalite SiO₂(101) with 4.9 single silanols per nm²; the site: 1; the bond: to *CH₂ (a back bond); the atom's bonds to the solid: 1; the added atom: Si through CH₂)", "what_changes": "the atom's end groups", "here": "F(CH₃)₂"}], "method": {"slab": "The slab was cut from the bulk crystal, with two sheets of tetrahedra. Its lowest layers are held at the bulk's places, and their cut bonds are capped with H. Its top was annealed with the learned potential PET-MAD-S 1.6, and r²SCAN+rVV10 then chose among several forms. For this record DFT relaxed all but the 40 held atoms of the slab's 123 (Si₃₃C₃H₂₃O₆₃F), in a periodic cell of 12.86 by 12.86 Å at 99° (1.63 nm²) that is 27.5 Å high. The cell's sides and the held atoms' places were set beforehand, with our DFT code, another plane-wave PAW code.", "dft": "Plane-wave PAW DFT in VASP 6.6.1, with a cutoff of 500 eV, the Γ point alone, Gaussian smearing of 0.01 eV and a dipole correction. Each gas is one molecule in a box, at the same cutoff. The PAW datasets are VASP's C_GW_new, F_GW_new, H_GW, N_GW_new, O_GW_new and Si, whose projectors are applied in real space on slabs. Structures were converged on r²SCAN+rVV10's own forces, to 0.03 eV/Å unless a doubt says otherwise, by our optimiser, in which a learned potential only chooses the next point. Each energy is then a single point from a fresh start, with its total moment held at a whole number. Where a closed shell on a slab had orbitals that polarise easily, or a narrow gap, a start with opposed moments was tried too, and a triplet if that won, if the gap was narrow or, in r²SCAN+rVV10, if one atom had filled and empty levels close together. A molecule with a small gap was tried at other total moments. Other methods began from r²SCAN+rVV10's moments, and on a slab kept an open shell's total. The lowest state is given, and that search can miss a lower one. The values in HSE06-D3(BJ), rev-vdW-DF2 and RPBE are such single points on r²SCAN+rVV10's structures, and not those methods' own minima or saddles. RPBE has no dispersion term, so can put a state that dispersion binds, as it does a large adsorbed molecule, far too high. Short launches in RPBE start each run, seed its spins, and print the charges of r²SCAN+rVV10's orbitals, which they then hold still. Their energies and forces, of which VASP can warn, aren't used. HSE06's exact exchange is on VASP's coarser grid (PRECFOCK = Fast), which by an estimate puts about 1% of such cases off by 0.02 to 0.05 eV, or over 10% of a small value.", "search": "Paths were searched with the potential PET-MAD (PET-MAD-S 1.6, learned from r²SCAN without spin), with D3(BJ) added. From 1 choice of reacting atoms it relaxed 200 poses with the bonds half made, tried to climb from 11 of them to saddles, and drove the bonds from 16 other starts, and found 10 paths, repeats included. 8 of the lowest paths were then tried in DFT. The record gives one that runs downhill from the gas if there is one, and otherwise the lowest, preferring those without side reactions. Each saddle has a negative curvature in DFT, and was followed down on both sides. A lower path, or another reaction altogether, may exist. Any barrier between the gas and the path's start wasn't searched for in DFT. Beside those counts, a second search from 27 new starts, with another learned potential, offered DFT two further paths. The path that is given came from it. The lowest product was also sought by a second search, from new starts. Adsorbed forms were then sought again, by 238 relaxations on PET-MAD, this time also keeping those in which a proton passes to a base. DFT relaxed 3 of the new forms.", "clusters": "A value “on a cluster” is the slab's in HSE06-D3(BJ), plus the named method's less HSE06-D3(BJ)'s on C3H15F2NSi2, which is cut from each structure around the reacting atoms, with H on its 3 cut bonds. A gas is its own cluster. Those runs are PySCF's, all-electron and scalar-relativistic (X2C), with density fitting and no counterpoise correction. The functionals are in x2c-TZVPPall with added diffuse functions, and the VV10 and rVV10 terms are evaluated on densities that were converged without them. CCSD(T) is on restricted Hartree–Fock orbitals in x2c-TZVPPall, with a frozen core, and without the empty natural orbitals that MP2 and HSE06 hardly fill. MP2 adds those orbitals and the step to x2c-QZVPPall with diffuse functions, without extrapolating. Whatever the cluster leaves out, such as most of a molecule's binding by dispersion, stays the hybrid's. As a test of the cut, the change from r²SCAN+rVV10 to HSE06-D3(BJ) in the barrier differs by 0.06 eV between cluster and slab, or 4% of that value. In six steps of deposition, ωB97M-V's values on a cluster lay a mean 0.07 eV (6%) from its values on the whole slab in our DFT code, mostly binding more, and 0.19 eV (25%) for one adsorption.", "zero_point_terms": "They are harmonic, from the vibrations of 20 atoms at and around the reacting bonds, with all the others held. DFT's are from central differences of 0.03 Å, which soften the turning of an X–H, so that a free H₂'s or HF's reads up to about 200i cm⁻¹. "}, "known_errors": ["Where 17 saddles from the same search were set against experiments, mostly for small molecules on silicon and metals, r²SCAN+rVV10's energy from the gas was off by 0.38 eV on average (70% of their mean size), and too low in 16. Against seven measured activation energies of eliminations from silanes, halodisilanes and germanes in the gas, r²SCAN+rVV10 with zero-point terms was off by 0.18 eV on average (8%), and missed our mark on the changes between like reactions (0.28 eV off, or about 100% of their mean size). On those molecules ωB97M-V (7%) and CCSD(T) (5%) met our marks. The highest step of one atom's removal didn't predict the measured activation energies of eight whole etches of Si and SiO₂, and missed our mark. Three of those, all by halogens or their atoms, had a stage for which no path to a stable product was found, and the other five were off by 0.8 eV on average (about 80%). These checks, and any counts of repeated searches, are from calculations in our DFT code, another code. The quickest 26 of 28 steps that were searched afresh in both codes had the same sort of outcome, though in one a search found only a part of the path. Their r²SCAN+rVV10 barriers and other energies differed by a mean 0.018 eV (under 2%), and by at most 0.05 eV but for two reaction energies (0.13 and 0.28 eV), whose searches probably found different products. The other 2 weren't compared.", "In a random 44 steps with a whole barrier, a harder search from another seed moved that by a mean 0.04 eV (3%), and lowered no highest saddle by over 0.05 eV, but in two it found only a barrier 0.3 or 0.5 eV (5 or 48%) higher. Of eight with a partial or stray path, it lowered one by 1.05 eV (75% of those barriers' mean). Of 11 with no barrier, it gave a saddle in one. ", "Energies are electronic ones, extrapolated to no smearing, with no zero-point, thermal or entropy terms and no spin–orbit coupling. They hold for this slab and coverage, and the slab's size wasn't varied for this case.", "A lower adsorbed form may still lie nearby. "], "doubts": ["Some of these results are doubtful; see the notes after them."], "reacting_bonds": {"mechanism_searched": "The reacting Si atom gains F, and the C atom from which it parts gains H. The proton goes by way of NH₃, which takes it and gives up one of its own.", "site_and_mechanism": "by a relay", "bonds_to_form": ["Si112–F124", "N126–H125", "C111–H127"], "bonds_to_break": ["F124–H125", "N126–H127", "Si112–C111"]}, "outcome": "Two saddles were found on the path.", "values": [{"quantity": "barrier", "definition": "The energy of saddle 2 less that of intermediate 1. It's the path's largest rise from a minimum to a later saddle. Each method takes its own largest such value, among the sound states that it calculated, so in RPBE it's from the adsorbed complex to saddle 2.", "eV": {"r²SCAN+rVV10": 1.65, "CCSD(T) on a cluster": 1.67, "HSE06-D3(BJ)": 1.71, "rev-vdW-DF2": 1.67, "RPBE": 1.87, "ωB97M-V on a cluster": 1.64}, "agreement": "The slab's 3 methods with dispersion span 0.06 eV, or 4% of r²SCAN+rVV10's value.", "zero_point_term_to_add_eV": {"r²SCAN+rVV10": -0.02}}, {"quantity": "saddle's energy from the gas", "definition": "The energy of saddle 2 less that of the reactants apart. It's negative where the saddle lies below the gas's level.", "eV": {"r²SCAN+rVV10": 0.0, "CCSD(T) on a cluster": 0.33, "HSE06-D3(BJ)": 0.2, "rev-vdW-DF2": 0.11, "RPBE": 0.92, "ωB97M-V on a cluster": 0.22}, "agreement": "The slab's 3 methods with dispersion span 0.20 eV.", "zero_point_term_to_add_eV": {"r²SCAN+rVV10": 0.18}}, {"quantity": "reverse barrier", "definition": "The energy of saddle 2 less that of the path's end. It's the largest such rise on the way back from the path's end.", "eV": {"r²SCAN+rVV10": 2.25, "CCSD(T) on a cluster": 2.51, "HSE06-D3(BJ)": 2.31, "rev-vdW-DF2": 2.24, "RPBE": 2.71, "ωB97M-V on a cluster": 2.39}, "agreement": "The slab's 3 methods with dispersion span 0.07 eV, or 3% of r²SCAN+rVV10's value.", "zero_point_term_to_add_eV": {"r²SCAN+rVV10": 0.01}}, {"quantity": "largest rise", "definition": "Each method's own largest rise from one state to a later one, between the reactants and the products, among the states that it calculated. In r²SCAN+rVV10 it's from intermediate 1 to saddle 2.", "eV": {"r²SCAN+rVV10": 1.65, "CCSD(T) on a cluster": 1.67, "HSE06-D3(BJ)": 1.71, "rev-vdW-DF2": 1.67, "RPBE": 1.87, "ωB97M-V on a cluster": 1.64}, "agreement": "The slab's 3 methods with dispersion span 0.06 eV, or 4% of r²SCAN+rVV10's value.", "zero_point_term_to_add_eV": {"r²SCAN+rVV10": -0.02}}, {"quantity": "adsorption energy", "definition": "The energy of intermediate 1 less that of the reactants apart. It's negative where the gas binds, and includes a proton's move to a base. Only places near the reacting sites were searched.", "eV": {"r²SCAN+rVV10": -1.65, "CCSD(T) on a cluster": -1.34, "HSE06-D3(BJ)": -1.51, "rev-vdW-DF2": -1.57, "RPBE": -0.88, "ωB97M-V on a cluster": -1.42}, "agreement": "The slab's 3 methods with dispersion agree on the sign, and span 0.14 eV, or 8% of r²SCAN+rVV10's value. RPBE, without dispersion, has the same sign as r²SCAN+rVV10.", "zero_point_term_to_add_eV": {"r²SCAN+rVV10": 0.2}}, {"quantity": "reaction energy", "definition": "The energy of the products apart less that of the reactants apart. It's negative where the step releases energy. The surface after was relaxed from this path's end, and may not be in its lowest form.", "eV": {"r²SCAN+rVV10": -1.16, "CCSD(T) on a cluster": -1.1, "HSE06-D3(BJ)": -1.0, "rev-vdW-DF2": -1.1, "RPBE": -1.56, "ωB97M-V on a cluster": -1.08}, "agreement": "The slab's 3 methods with dispersion agree on the sign, and span 0.16 eV, or 14% of r²SCAN+rVV10's value. RPBE, without dispersion, has the same sign as r²SCAN+rVV10.", "zero_point_term_to_add_eV": {"r²SCAN+rVV10": 0.07}}, {"quantity": "reaction energy before anything leaves", "definition": "The energy of the path's end less that of the reactants apart.", "eV": {"r²SCAN+rVV10": -2.25, "CCSD(T) on a cluster": -2.18, "HSE06-D3(BJ)": -2.11, "rev-vdW-DF2": -2.13, "RPBE": -1.8, "ωB97M-V on a cluster": -2.17}, "agreement": "The slab's 3 methods with dispersion agree on the sign, and span 0.14 eV, or 6% of r²SCAN+rVV10's value. RPBE, without dispersion, has the same sign as r²SCAN+rVV10.", "zero_point_term_to_add_eV": {"r²SCAN+rVV10": 0.17}}, {"quantity": "desorption energy of what leaves", "definition": "The energy of the products apart less that of the path's end. It includes the surface's relaxation afterwards, and no barrier to it was searched for.", "eV": {"r²SCAN+rVV10": 1.09, "CCSD(T) on a cluster": 1.08, "HSE06-D3(BJ)": 1.11, "rev-vdW-DF2": 1.03, "RPBE": 0.24, "ωB97M-V on a cluster": 1.09}, "agreement": "The slab's 3 methods with dispersion agree on the sign, and span 0.08 eV, or 7% of r²SCAN+rVV10's value. RPBE, without dispersion, has the same sign as r²SCAN+rVV10.", "zero_point_term_to_add_eV": {"r²SCAN+rVV10": -0.1}}], "rate_constants": {"about": "log₁₀ of rates in s⁻¹ over one saddle at one site, by harmonic transition-state theory. Each takes its method's energies, and r²SCAN+rVV10's quantum vibrations of the atoms that the zero-point terms cover, with those under 50 cm⁻¹ raised to that. The spread is that of the methods with dispersion. It isn't the whole error, since tunnelling, other paths, anharmonic motion and the other atoms' entropy are left out. None is given where a barrier is too low for the theory, or from a molecule that the method binds by under 3kT. They haven't been checked against measurements, and aren't rates of growth or etching.", "tables": [{"of": "From intermediate 1 over saddle 2. In RPBE another of the path's rises is larger, so there the step can be slower than this.", "rates": [{"celsius": 25, "log10_per_second": {"r²SCAN+rVV10": -15.2, "CCSD(T) on a cluster": -15.6, "HSE06-D3(BJ)": -16.4, "rev-vdW-DF2": -15.7, "RPBE": -17.8, "ωB97M-V on a cluster": -15.2}, "spread_in_decades": 1.2}, {"celsius": 250, "log10_per_second": {"r²SCAN+rVV10": -3.4, "CCSD(T) on a cluster": -3.6, "HSE06-D3(BJ)": -4.0, "rev-vdW-DF2": -3.7, "RPBE": -4.8, "ωB97M-V on a cluster": -3.3}, "spread_in_decades": 0.7}, {"celsius": 600, "log10_per_second": {"r²SCAN+rVV10": 2.9, "CCSD(T) on a cluster": 2.8, "HSE06-D3(BJ)": 2.5, "rev-vdW-DF2": 2.8, "RPBE": 2.0, "ωB97M-V on a cluster": 2.9}, "spread_in_decades": 0.4}]}, {"of": "Backwards from the path's end over saddle 2. The molecule can desorb instead, so this doesn't rank gases by how readily they react.", "rates": [{"celsius": 25, "log10_per_second": {"r²SCAN+rVV10": -27.5, "CCSD(T) on a cluster": -31.9, "HSE06-D3(BJ)": -28.5, "rev-vdW-DF2": -27.3, "RPBE": -35.3, "ωB97M-V on a cluster": -29.8}, "spread_in_decades": 4.6}, {"celsius": 250, "log10_per_second": {"r²SCAN+rVV10": -11.5, "CCSD(T) on a cluster": -14.0, "HSE06-D3(BJ)": -12.1, "rev-vdW-DF2": -11.4, "RPBE": -16.0, "ωB97M-V on a cluster": -12.8}, "spread_in_decades": 2.6}, {"celsius": 600, "log10_per_second": {"r²SCAN+rVV10": -3.0, "CCSD(T) on a cluster": -4.5, "HSE06-D3(BJ)": -3.4, "rev-vdW-DF2": -3.0, "RPBE": null, "ωB97M-V on a cluster": -3.8}, "spread_in_decades": 1.5}]}]}, "notes": ["Where two minima follow each other on the path, the saddle between them wasn't located. They can differ in conformation or in bonding.", "A separate search over sites and conformers found no product of this equation alone that lies more than 0.05 eV below this path's."], "states": {"about": "All of these are r²SCAN+rVV10's, unless a key names another method. An atom's number is its place in the cell, and a bonded neighbour is any atom within about 1.3 times the sum of the covalent radii, which at a saddle can be a mere contact. Energies count from the surface before the step, with any arriving gas far away. An imaginary wavenumber is from DFT's curvature along a direction that the optimiser's model gave, so its size is roughly a lower limit. Stiff vibrations are the harmonic ones above 1300 cm⁻¹, of the atoms around the reacting bonds alone. A slab's gap and edges are those of the whole thin slab at its k-points, surface states and underside included, so they aren't the material's own. Where a molecule has no bound empty level, its LUMO is a state of its box. The dipole is the whole cell's, and is positive where its positive end is on top. Bader's charges are from VASP's smooth valence density, in basins that critic2 found, and in tests lay up to 0.23 e from those of our DFT code (about 6% of Si's, and 10% of H's). ", "in_order": [{"state": "the surface before the step", "is": "a minimum", "lengths_Å": {"Si112–C111": 1.86}, "bonded_neighbours_Å": {"C111": "H123 1.10, H122 1.10, Si81 1.84, Si112 1.86", "Si112": "F121 1.65, C113 1.85, C117 1.85, C111 1.86"}, "bader_charges_e": {"C111": -1.5, "Si112": 2.89}, "gap_eV": {"r²SCAN+rVV10": 6.52, "HSE06-D3(BJ)": 7.31}, "band_edges_from_the_vacuum_eV": {"r²SCAN+rVV10": {"highest_filled": -7.63, "lowest_empty": -1.11}, "HSE06-D3(BJ)": {"highest_filled": -8.32, "lowest_empty": -1.01}}, "dipole_e_Å": 0.34, "angles_deg": {"Si112–C111–Si81": 113}}, {"state": "the first arriving gas", "is": "a molecule of HF", "lengths_Å": {"F124–H125": 0.92}, "stiff_vibrations_per_cm": [4055], "bonded_neighbours_Å": {"F124": "H125 0.92", "H125": "F124 0.92"}, "bader_charges_e": {"F124": -0.77, "H125": 0.77}, "homo_lumo_gap_eV": {"r²SCAN+rVV10": 9.72, "HSE06-D3(BJ)": 10.73}}, {"state": "the second arriving gas", "is": "a molecule of NH₃", "lengths_Å": {"N126–H127": 1.01}, "stiff_vibrations_per_cm": [1663, 1665, 3449, 3570, 3574], "bonded_neighbours_Å": {"N126": "H128 1.01, H127 1.01, H129 1.01", "H127": "N126 1.01"}, "bader_charges_e": {"N126": -1.23, "H127": 0.41}, "homo_lumo_gap_eV": {"r²SCAN+rVV10": 6.21, "HSE06-D3(BJ)": 6.75}}, {"state": "the adsorbed complex", "is": "a minimum off the path, the lowest that was found with the gas whole, which may lie at another site", "energy_eV": -1.51, "lengths_Å": {"N126–H125": 1.35, "F124–H125": 1.08, "N126–H127": 1.01, "F124–H102": 1.6, "H129–O97": 2.03}, "bonded_neighbours_Å": {"O97": "H101 0.97, Si73 1.63", "H102": "O98 0.99", "F124": "H125 1.08", "H125": "F124 1.08, N126 1.35", "N126": "H127 1.01, H128 1.02, H129 1.02, H125 1.35", "H127": "N126 1.01", "H129": "N126 1.02"}, "bader_charges_e": {"O97": -1.49, "H102": 0.76, "F124": -0.8, "H125": 0.68, "N126": -1.31, "H127": 0.46, "H129": 0.5, "sum over the atoms from the gas": 0.01}, "gap_eV": {"r²SCAN+rVV10": 6.08, "HSE06-D3(BJ)": 6.86}, "dipole_e_Å": 0.29}, {"state": "the path's start", "is": "a minimum", "energy_eV": -1.3, "lengths_Å": {"Si112–F124": 4.18, "N126–H125": 3.01, "C111–H127": 6.31, "F124–H125": 0.98, "N126–H127": 1.01, "Si112–C111": 1.86}}, {"state": "saddle 1", "is": "a saddle", "energy_eV": -1.01, "lengths_Å": {"Si112–F124": 4.13, "N126–H125": 2.2, "C111–H127": 5.95, "F124–H125": 0.94, "N126–H127": 1.02, "Si112–C111": 1.86}, "angles_deg": {"H125–F124–Si112": 117, "C111–Si112–F124": 59, "F124–H125–N126": 135, "H127–N126–H125": 92, "N126–H127–C111": 69, "Si112–C111–H127": 108}, "imaginary_wavenumber_per_cm": 334, "bonded_neighbours_Å": {"C111": "H122 1.10, H123 1.10, Si81 1.83, Si112 1.86", "Si112": "F121 1.63, C117 1.85, C113 1.85, C111 1.86", "F124": "H125 0.94", "H125": "F124 0.94", "N126": "H127 1.02, H129 1.02, H128 1.02", "H127": "N126 1.02"}, "bader_charges_e": {"C111": -1.47, "Si112": 2.9, "F124": -0.77, "H125": 0.75, "N126": -1.33, "H127": 0.45}, "gap_eV": {"r²SCAN+rVV10": 6.2, "HSE06-D3(BJ)": 6.94}, "dipole_e_Å": 0.4}, {"state": "intermediate 1", "is": "a minimum", "energy_eV": -1.65, "lengths_Å": {"Si112–F124": 4.66, "N126–H125": 1.15, "C111–H127": 6.33, "F124–H125": 1.32, "N126–H127": 1.02, "Si112–C111": 1.86}, "bonded_neighbours_Å": {"C111": "H122 1.10, H123 1.10, Si81 1.83, Si112 1.86", "Si112": "F121 1.63, C117 1.85, C113 1.85, C111 1.86", "F124": "none", "H125": "N126 1.15", "N126": "H127 1.02, H129 1.02, H128 1.03, H125 1.15", "H127": "N126 1.02"}, "bader_charges_e": {"C111": -1.45, "Si112": 2.9, "F124": -0.8, "H125": 0.64, "N126": -1.32, "H127": 0.47}, "gap_eV": {"r²SCAN+rVV10": 6.21, "HSE06-D3(BJ)": 6.9}, "dipole_e_Å": 0.48}, {"state": "intermediate 2", "is": "a minimum", "energy_eV": -0.54, "lengths_Å": {"Si112–F124": 1.72, "N126–H125": 1.07, "C111–H127": 3.54, "F124–H125": 3.3, "N126–H127": 1.02, "Si112–C111": 1.99}}, {"state": "saddle 2", "is": "a saddle", "energy_eV": 0.0, "lengths_Å": {"Si112–F124": 1.66, "N126–H125": 1.03, "C111–H127": 1.69, "F124–H125": 2.82, "N126–H127": 1.13, "Si112–C111": 2.52}, "angles_deg": {"H125–F124–Si112": 111, "C111–Si112–F124": 83, "F124–H125–N126": 94, "H127–N126–H125": 108, "N126–H127–C111": 162, "Si112–C111–H127": 76}, "imaginary_wavenumber_per_cm": 218, "bonded_neighbours_Å": {"C111": "H123 1.10, H122 1.10, Si81 1.81", "Si112": "F121 1.65, F124 1.66, C117 1.86, C113 1.87", "F124": "Si112 1.66", "H125": "N126 1.03", "N126": "H128 1.01, H129 1.03, H125 1.03, H127 1.13", "H127": "N126 1.13"}, "bader_charges_e": {"C111": -1.22, "Si112": 2.92, "F124": -0.87, "H125": 0.55, "N126": -1.35, "H127": 0.52}, "gap_eV": {"r²SCAN+rVV10": 4.2, "HSE06-D3(BJ)": 4.83}, "dipole_e_Å": 0.2}, {"state": "the path's end", "is": "a minimum", "energy_eV": -2.25, "lengths_Å": {"Si112–F124": 1.61, "N126–H125": 1.02, "C111–H127": 1.09, "F124–H125": 5.75, "N126–H127": 2.81, "Si112–C111": 4.16}, "bonded_neighbours_Å": {"C111": "H123 1.09, H127 1.09, H122 1.09, Si81 1.83", "Si112": "F121 1.59, F124 1.61, C117 1.83, C113 1.84", "F124": "Si112 1.61", "H125": "N126 1.02", "N126": "H128 1.01, H125 1.02, H129 1.02", "H127": "C111 1.09"}, "bader_charges_e": {"C111": -0.74, "Si112": 3.02, "F124": -0.85, "H125": 0.45, "N126": -1.3, "H127": 0.07}, "gap_eV": {"r²SCAN+rVV10": 6.11, "HSE06-D3(BJ)": 7.0}, "dipole_e_Å": 0.47}, {"state": "the surface after the step", "is": "a minimum", "lengths_Å": {"C111–H127": 1.09}, "stiff_vibrations_per_cm": [1433, 1441, 3028, 3112, 3117], "bonded_neighbours_Å": {"C111": "H127 1.09, H123 1.09, H122 1.09, Si81 1.83", "H127": "C111 1.09"}, "bader_charges_e": {"C111": -0.67, "H127": 0.05}, "gap_eV": {"r²SCAN+rVV10": 6.63, "HSE06-D3(BJ)": 7.57}, "band_edges_from_the_vacuum_eV": {"r²SCAN+rVV10": {"highest_filled": -7.99, "lowest_empty": -1.36}, "HSE06-D3(BJ)": {"highest_filled": -8.84, "lowest_empty": -1.27}}, "dipole_e_Å": 0.14}, {"state": "the first leaving gas", "is": "a molecule of NH₃", "lengths_Å": {"N126–H125": 1.01}, "stiff_vibrations_per_cm": [1662, 1664, 3449, 3570, 3574], "bonded_neighbours_Å": {"H125": "N126 1.01", "N126": "H125 1.01, H129 1.01, H128 1.01"}, "bader_charges_e": {"H125": 0.41, "N126": -1.23}, "homo_lumo_gap_eV": {"r²SCAN+rVV10": 6.21, "HSE06-D3(BJ)": 6.76}}, {"state": "the second leaving gas", "is": "a molecule of SiC₂H₆F₂", "lengths_Å": {"Si112–F124": 1.59}, "bonded_neighbours_Å": {"Si112": "F124 1.59, F121 1.60, C117 1.84, C113 1.84", "F124": "Si112 1.59"}, "bader_charges_e": {"Si112": 3.04, "F124": -0.85}, "homo_lumo_gap_eV": {"r²SCAN+rVV10": 7.61, "HSE06-D3(BJ)": 8.0}}]}, "structures": {"about": "Positions in Å of the reacting groups and the atoms that hold them, with the vacuum along +z. The minima and saddles are r²SCAN+rVV10's. The slab is periodic in its plane, so two bonded atoms may be printed a cell apart.", "the path's start": "Si81 5.16 12.34 12.86; C111 4.97 11.78 14.59; Si112 4.40 13.10 15.78; C113 4.65 12.57 17.54; H114 5.72 12.47 17.77; H115 4.22 13.29 18.24; H116 4.18 11.60 17.72; C117 5.08 14.78 15.42; H118 4.73 15.15 14.45; H119 4.77 15.50 16.19; H120 6.18 14.78 15.39; F121 2.79 13.24 15.58; H122 4.26 10.96 14.67; H123 5.94 11.39 14.93; F124 3.04 9.20 15.17; H125 3.71 8.74 14.62; N126 3.41 5.77 15.03; H127 3.11 5.92 15.99; H128 2.56 5.72 14.46; H129 3.86 4.86 14.98", "saddle 1": "Si81 5.14 12.30 12.84; C111 4.94 11.65 14.53; Si112 4.39 12.90 15.81; C113 4.50 12.19 17.52; H114 5.55 12.00 17.80; H115 4.08 12.88 18.26; H116 3.96 11.24 17.58; C117 5.24 14.53 15.62; H118 4.96 15.02 14.68; H119 4.98 15.21 16.44; H120 6.33 14.42 15.61; F121 2.81 13.18 15.55; H122 4.21 10.83 14.53; H123 5.90 11.22 14.85; F124 2.57 9.21 15.53; H125 3.04 8.53 15.09; N126 3.08 6.33 15.18; H127 2.83 6.34 16.16; H128 2.22 6.33 14.65; H129 3.52 5.43 15.00", "saddle 2": "Si81 5.15 12.29 12.91; C111 5.12 11.62 14.60; Si112 3.88 13.14 16.18; C113 4.31 11.95 17.55; H114 5.04 11.19 17.31; H115 4.68 12.55 18.40; H116 3.39 11.48 17.92; C117 5.00 14.47 15.52; H118 4.64 14.82 14.55; H119 4.97 15.31 16.21; H120 6.04 14.16 15.37; F121 2.91 14.12 17.10; H122 5.40 10.56 14.49; H123 6.00 12.03 15.11; F124 2.58 12.77 15.21; H125 2.27 9.98 14.92; N126 3.18 9.77 15.37; H127 3.87 10.65 15.19; H128 3.05 9.60 16.36; H129 3.63 8.97 14.92", "the path's end": "Si81 5.09 12.32 12.82; C111 4.94 11.54 14.47; Si112 3.75 14.82 16.73; C113 4.52 14.02 18.20; H114 5.15 13.17 17.91; H115 5.14 14.73 18.75; H116 3.75 13.64 18.88; C117 4.89 15.47 15.46; H118 4.32 15.80 14.58; H119 5.46 16.33 15.82; H120 5.61 14.72 15.12; F121 2.78 15.98 17.23; H122 5.88 11.04 14.73; H123 4.71 12.28 15.24; F124 2.77 13.74 16.04; H125 1.57 8.20 15.07; N126 2.21 8.95 15.35; H127 4.14 10.80 14.47; H128 2.24 8.95 16.36; H129 3.13 8.67 15.02"}, "notes_on_the_results": {"doubts": ["Intermediate 2 lies 1.11 eV above intermediate 1. No path up to it was converged, so a higher saddle may lie there."]}, "run_times": ["relaxations with the learned potential PET-MAD and D3(BJ) (123 atoms): 266 s on 8 vCPUs (AMD EPYC).", "search for the step's paths with the learned potential PET-MAD and D3(BJ) (129 atoms): 7,628 s on 16 vCPUs (AMD EPYC).", "starts for a second search with the learned potential PET-MAD and D3(BJ) (129 atoms): 390 s on 8 vCPUs (AMD EPYC).", "searches for saddles and their ends with a learned potential, and not DFT (129 atoms): 220 s on one shared H100.", "single points on a second search's paths with the learned potential PET-MAD and D3(BJ) (129 atoms): 384 s on 4 vCPUs (AMD EPYC).", "search for the lowest product with the learned potential PET-MAD and D3(BJ), 2 runs (125 to 129 atoms): 483 to 585 s each on 16 vCPUs (AMD EPYC, Intel Xeon).", "first guesses at the step's saddles with the learned potential PET-MAD and D3(BJ) (125 atoms): 368 s on 16 vCPUs (Intel Xeon).", "relaxations with a learned potential, and not DFT (114 atoms): 28 s on one shared H100.", "checks of the proposed structures with the learned potential PET-MAD and D3(BJ) (125 atoms): 73 s on 8 vCPUs (AMD EPYC).", "search for adsorbed complexes with the learned potential PET-MAD and D3(BJ), 2 runs (129 atoms): 974 to 1,068 s each on 16 vCPUs (AMD EPYC, Intel Xeon).", "single points of a molecule or a capped cluster in HSE06-D3(BJ), ωB97M-V, r²SCAN+rVV10, in a triple-zeta basis, in PySCF, 11 runs (2 to 23 atoms): 10 to 181 s each on 8 vCPUs (AMD EPYC, Intel Xeon).", "CCSD(T) of a molecule or a capped cluster in a triple-zeta basis, with MP2 in a quadruple-zeta one, in PySCF, 6 runs (2 to 17 atoms): 7 to 184 s each on 8 vCPUs (AMD EPYC, Intel Xeon).", "CCSD(T) of a molecule or a capped cluster in a triple-zeta basis, with MP2 in a quadruple-zeta one, in PySCF, 5 runs (23 atoms): 453 to 648 s each on 16 vCPUs (AMD EPYC, Intel Xeon)."]}